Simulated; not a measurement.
{"formula": "K2Ge3Br8", "space_group": "C2/m", "property": "refractive index and optical absorption", "method": {"name": "r²SCAN+rVV10 by independent particles, moved to HSE06's gap, without excitons, local fields, phonons or spin–orbit coupling", "program": "dft", "known_error": "In our tests on 54 crystals with direct gaps over 1.2 eV, it missed the refractive index measured below the gap by 3% on average, while Abbe numbers were about a quarter too high, and absorption near the edge was often only half the measured."}, "notes": ["The onsets share the error of HSE06's gap. In our tests on 31 oxides and halides of Zn, Cd, Ga, In, Ge, Sn or Sb, HSE06's gap was nearly always narrower than the measured one, by 0.55 eV on average.", "Coordinates of k are in the reciprocal axes of the conventional cell.", "The remaining notes are on the crystal's structure and ground state.", "The gap of a halide in r²SCAN+rVV10 is typically 25 to 35% too narrow, by our tests."], "values": {"refractive_index_at_long_wavelengths": 2.09, "electronic_permittivity": 4.35, "refractive_index_at_589_nm": 2.19, "refractive_index_at_589_nm_by_polarisation": {"at 8° from a": 2.15, "along b": 2.2, "nearly perpendicular to the ab plane": 2.21}, "birefringence_at_long_wavelengths": 0.047, "birefringence_at_589_nm": 0.061, "abbe_number": 14, "onset_of_direct_absorption_at_1_per_μm_eV": 3.76, "onset_above_band_gap_eV": 0.37, "onset_of_direct_absorption_at_10_per_μm_eV": 3.94, "direct_absorption_at_589_nm_per_μm": 0, "efficiency_of_an_ideal_solar_cell_0.5_μm_thick_by_direct_absorption_percent": 0.5}, "structure": {"cell": {"a": 15.672, "b": 8.075, "c": 7.135, "beta": 107.25}, "sites": [["K", "4i", 0.2584, 0, 0.8268], ["Ge", "2a", 0, 0, 0], ["Ge", "4h", 0, 0.2584, 0.5], ["Br", "4i", 0.1134, 0, 0.3893], ["Br", "4i", 0.3923, 0, 0.5584], ["Br", "8j", 0.1039, 0.2436, 0.8935]], "relaxed_in": "r²SCAN+rVV10", "starting_structure": "a calculated one from the Alexandria database"}, "ground_state": {"method": "r²SCAN+rVV10", "program": "dft", "energy_above_hull_meV_per_atom": 41, "magnetic_order": "none"}, "notes_on_the_results": {"notes": ["Every transition is moved up by 0.55 eV, which makes the least direct gap 3.57 eV, as in HSE06. The band gap in HSE06 is 3.40 eV, and without phonons nothing is absorbed between the two.", "The transition across r²SCAN+rVV10's least direct gap, at the zone-boundary point k = (1, 0, 0), is weak: its Kane energy 2|p|²/m is 0.30 eV, as a mean over polarisations. The first transition at that point whose mean Kane energy is 1 eV or more lies 0.86 eV higher.", "Some polarisation reaches 1 per μm at 3.62 eV, and at 3.89 eV all of them do, a spread of 0.27 eV. The first polarisation lies at 5° from a and the last along b, 90° apart.", "Up to 11 eV, the mean ε₂, smoothed by 0.1 eV, has peaks of 8.2 at 5.2 eV and 6.8 at 6.6 eV."]}, "run_times": {"this_property": ["HSE06 single point with band energies (13 atoms, 30 k-points, bands at 6 k-points): 36 s on 16 vCPUs (Intel Xeon).", "r²SCAN+rVV10 single point with independent-particle optics (13 atoms, 48 k-points, 133 bands, k·p interpolation between the k-points): 1.9 min on 4 vCPUs (Intel Xeon).", "r²SCAN+rVV10 single point with independent-particle optics (13 atoms, 48 k-points, 1 k-point for the optics, 31 empty bands): 82 s on 4 vCPUs (Intel Xeon).", "Together these used 23 vCPU-minutes."]}}